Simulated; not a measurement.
{"step": "CH3CH2I* → CH3CHI* + H*", "covered_by": "(EtCp)*, 3 in the cell, or 1.9 a nm²", "abbreviations": {"EtCp": "ethylcyclopentadienyl, C7H9"}, "face": "Ir(111)", "about": "Part of a network of reactions for the thermal atomic layer deposition of Ir on itself. The slab was cut from the crystal at rev-vdW-DF2's lattice (a = 3.859 Å), and is 11.1 Å thick, with its lowest 67% of atoms held. In rev-vdW-DF2's tests of this slab with Cl, CO and an adatom, a finer k-mesh than the energies' moved an energy of adsorption by up to 0.02 eV (1.0%), a wider cell (where the site was the same) by 0.05 eV (2.3%), and more held layers by 0.06 eV (2.9%), where the percentages are of those energies' mean size.", "method": "Plane-wave PAW DFT in our DFT code. rev-vdW-DF2 made the structures and vibrations, from starts that learned potentials proposed, and r²SCAN+rVV10, optB88-vdW and RPBE are single points on those structures. optB88-vdW is close kin to rev-vdW-DF2, so their agreement shows little. RPBE has no dispersion, so it binds large fragments too weakly, to the slab and to each other. A star marks what is adsorbed. Energies are electronic, with no zero-point energy unless they say so. PET-MAD ran with D3 dispersion. The slab is Ir150, with its lowest 100 atoms held, in a cell of 1.61 nm² by 30 Å, with a dipole correction. Its k-mesh is 2×2 shifted for structures and 3×3 shifted for energies, which are extrapolated from a Gaussian smearing of 0.2 eV. Each energy had a search for lower electronic states. rev-vdW-DF2's also tested for a magnet, and the other methods have spin only where it found one. In a bond or a structure the slab's atoms are marked (s) and the layer's (l), and z is from the slab's highest atom under the layer alone. Atoms count as bonded within 1.22 times the sum of their covalent radii plus 0.1 Å, and hollows of different stacking aren't told apart. Wavenumbers are with the slab held still, so by the reduced mass the stretch of a bond to one of its atoms is too low, by up to about half where that atom is much the lighter. The layer is held still too, so the stretch of a heavy atom's bond to one of its light atoms can be several times too low. The layer's copies are spectators, and whatever the equation names is added to them. Every structure has that same count, which stay whole on the slab but are arranged anew, and its energy is taken against the layer alone, as its own search arranged it, which needn't be the lowest way. What is added can squeeze the spectators into the rest of a small cell, which can cost more than on a wide face at this coverage. Only a metal atom that is added, bare or in a complex, may bond to spectators, and not if one of its ligands is their like. Any other bond to one counts as another species, and so as another step. Whether such a layer would form, or last at a process's temperature, isn't tested here. Each reactant and product is at its lowest found, in a cell of its own with the whole layer.", "the_layer_alone_in_rev-vdW-DF2": {"copies_by_their_bonds": {"C to 1 Ir (×5)": 3}}, "search": "The learned potential PET-MAD began 36 scans and 80 guesses with the bonds half made, tried tops in 112 further arrangements of the spectators, and refined the lowest. DFT tried 3 of its lowest paths, and a lower one may exist. Moves between sites, of the spectators too, are taken to be faster than the step.", "known_errors": ["Against 15 barriers of small molecules on Ru, Rh, Ir and NiAl, derived from measurements (three are those of functionals that match molecular beams, one of them RPBE), the mean absolute error was 0.41 eV (46% of the mean size) in rev-vdW-DF2, 0.50 (55%) in r²SCAN+rVV10, 0.35 (39%) in optB88-vdW and 0.16 (18%) in RPBE. On average rev-vdW-DF2 put the 7 from the gas 0.56 eV (77%) too low, the 5 splittings on the surface 0.29 eV (31%) too low and the 3 recombinations 0.28 eV (22%) too high. In rev-vdW-DF2, 29 differences between them of over 0.2 eV (0.87 on average) were 58% off, and 86% had the right sign. So rev-vdW-DF2 missed our pass mark (0.2 eV and 25%, with differences under 50% off and 85% right in sign). RPBE met it. Trends between faces are barely tested. No measured case had a halogen, a precursor or a large ligand, or was on Mo or a silicide.", "That check is of clean faces. Among spectators only two values were checked, water's binding among O on Ru and CO's barrier to burning among O on Rh (with 0.44 of a layer, against the measured 0.5), and the mean absolute error was 0.18 eV (20% of the mean size) in rev-vdW-DF2, 0.33 (37%) in r²SCAN+rVV10, 0.18 (21%) in optB88-vdW and 0.27 (30%) in RPBE. These are too few for a pass.", "A lower arrangement may exist. A fragment that is no step's reactant has seldom had such a start.", "Of 161 random states and tops on covered faces, a search twice as long from another seed found one lower by over 0.1 eV for 29 (18%), by 1.12 eV at most, and only a higher one for 25. It found one for 1 of the 2 that had none.", "In 14 random cases with no spin in the narrower cells, VASP's r²SCAN+rVV10 gave the saddles' heights over their two ends within 0.008 eV of this program's on average (1.0% of their mean size), and 0.04 eV at worst."], "outcome": "The top is a saddle that was converged on DFT's forces, with a negative curvature along its mode. DFT relaxations from its two sides gave the structures before and after it. Those could stop at 0.05 eV/Å, so either may be a shelf and no true minimum.", "top_above_the_reactants_eV": {"covered": {"rev-vdW-DF2": 1.03, "r²SCAN+rVV10": 0.93, "optB88-vdW": 1.13, "RPBE": 1.7, "range": "0.77 eV, 64% of their mean size (0.20 eV without RPBE)"}, "clean": {"rev-vdW-DF2": 0.8, "r²SCAN+rVV10": 0.77, "optB88-vdW": 0.83, "RPBE": 0.98}}, "top_above_the_free_molecule_eV": {"covered": {"rev-vdW-DF2": 0.1, "r²SCAN+rVV10": -0.15, "optB88-vdW": 0.11, "RPBE": 1.63, "range": "1.78 eV, 358% of their mean size (0.26 eV without RPBE)", "signs": "differ"}, "clean": {"rev-vdW-DF2": -0.37, "r²SCAN+rVV10": -0.64, "optB88-vdW": -0.3, "RPBE": 0.83}}, "rise_of_the_top_from_the_clean_face_eV": {"rev-vdW-DF2": 0.47, "r²SCAN+rVV10": 0.49, "optB88-vdW": 0.41, "RPBE": 0.8, "range": "0.39 eV, 72% of their mean size (0.08 eV without RPBE)", "signs": "agree"}, "rates": {"about": "By transition-state theory, at kT/h over the highest in free energy of the top and the two sides, with no tunnelling, diffusion or count of equivalent paths. Where two fragments meet, a constant is per site, and is to be multiplied by both coverages. The adsorbate's atoms vibrate harmonically on a rigid slab, with imaginary modes and those under 50 cm⁻¹ raised to that, which understates the entropy of what is loosely bound. They leave out the layer's own vibrations and the entropy of its arrangements. The products apart have no energy here, so no rise to them is counted.", "°C": [200, 300, 400], "forward": {"rev-vdW-DF2_zero_point_change_to_the_top_eV": -0.12, "rev-vdW-DF2_prefactor_over_the_top_at_300_°C_per_s": "2.1e+12", "log10_rate_constant_per_s": {"rev-vdW-DF2": [2.6, 4.3, 5.5], "r²SCAN+rVV10": [3.7, 5.2, 6.3], "optB88-vdW": [1.5, 3.4, 4.8], "RPBE": [-4.5, -1.6, 0.5], "range": [8.2, 6.8, 5.8], "range_without_RPBE": [2.2, 1.8, 1.5]}}, "from_the_gas": {"about": "Of an ideal gas that is trapped at every collision, and then either leaves or takes this step, on 15 sites a nm². It assumes a free way to where the path begins, which may be a ready hole in the layer, so the real chance may be orders of magnitude lower.", "collisions_per_site_and_s_at_10_Pa": [6500.0, 5900.0, 5400.0], "log10_chance_per_collision_if_the_way_in_is_free": {"rev-vdW-DF2": [-4.5, -4.3, -4.2], "r²SCAN+rVV10": [-1.8, -2.1, -2.3], "optB88-vdW": [-4.6, -4.4, -4.2], "RPBE": [-20.8, -17.8, -15.7], "range": [19.0, 15.7, 13.4], "range_without_RPBE": [2.8, 2.3, 1.9]}}}, "in_rev-vdW-DF2": {"apart": {"CH3CH2I*": "I to 1 Ir", "H*": "H to 1 Ir"}, "along_the_path": {"before": {"eV_against_the_top_on_the_structures_mesh": -0.79, "parting_C5–H7_Å": 1.1, "bonded": "I to 1 Ir"}, "top": {"eV_against_the_top_on_the_structures_mesh": 0.0, "parting_C5–H7_Å": 1.27, "bonded": "C to 1 Ir; H to 1 Ir; I to 1 Ir"}, "after": {"eV_against_the_top_on_the_structures_mesh": -1.07, "parting_C5–H7_Å": 2.75, "bonded": "C to 1 Ir; H to 2 Ir; I to 1 Ir"}}, "at_the_top": {"bonds_to_the_slab_Å": {"C5–Ir(s)": [2.41], "H7–Ir(s)": [1.72], "I8–Ir(s)": [2.66]}, "own_bonds_Å": {"C1–H2": 1.1, "C1–H3": 1.1, "C1–H4": 1.1, "C1–C5": 1.51, "C5–H6": 1.1, "C5–H7": 1.27, "C5–I8": 2.27}, "bader_charge_e": 0.12, "bader_charges_e": {"C1": 0.03, "H2": -0.0, "H3": 0.02, "H4": 0.03, "C5": -0.22, "H6": 0.05, "H7": 0.05, "I8": 0.15}, "work_function_eV": {"the_layer_alone": 3.85, "with_it": 3.67}, "wavenumbers_cm-1": "352i 42 77 86 94 109 213 243 356 501 908 966 1000 1050 1194 1208 1344 1405 1414 1730 2918 2965 2976 2995", "to_the_nearest_spectators_Å": ["I8–H(l) 2.77", "I8–H(l) 3.09", "I8–H(l) 3.38"], "structure_Å": "C1 0.00 0.00 3.01; H2 0.19 0.26 4.06; H3 -0.63 -0.91 2.98; H4 0.95 -0.25 2.51; C5 -0.71 1.12 2.28; H6 -1.61 1.48 2.81; H7 -1.39 0.59 1.35; I8 0.53 3.01 2.46; Ir(s) -0.68 1.11 -0.13; Ir(s) 0.67 3.47 -0.15; H(l) 2.85 4.53 2.31; H(l) -2.23 4.39 2.67; H(l) 3.33 1.11 2.41"}}, "notes": ["CH3CHI* has no energy on this layer, as no state was found in which both stay whole, with no bond between them that would count as another species.", "Some of the clean face's values are from a cell of another width."], "doubts": ["The barrier to getting through the layer from the gas has no estimate here, and may be what limits this step."], "run_times": ["a search for a fragment's layers with the learned potential PET-MAD (262 atoms): 4,219 s on 16 vCPUs (AMD EPYC).", "anneals by molecular dynamics, and relaxations with a learned potential, and not DFT (198 atoms): 129 s on one shared H100.", "relaxations with a learned potential, and not DFT (198 atoms): 2 s on one shared H100.", "rev-vdW-DF2 relaxation of a slab in our DFT code, 4 runs (198 atoms): 288 to 540 s each on 16 vCPUs (AMD EPYC).", "a run of our DFT code that needed more memory, 2 runs (198 atoms): 354 to 375 s each on 16 vCPUs (AMD EPYC).", "rev-vdW-DF2 single point on a slab in our DFT code, with a search for lower electronic states, 3 runs (198 to 206 atoms): 757 to 1,034 s each on 32 vCPUs (AMD EPYC).", "a search for a fragment's poses with the learned potential PET-MAD (158 atoms): 838 s on 16 vCPUs (AMD EPYC).", "a search for a step's saddles with the learned potential PET-MAD, 2 runs (158 to 206 atoms): 1,696 to 9,808 s each on 16 vCPUs (AMD EPYC, Intel Xeon).", "a search for a fragment's poses among spectators with the learned potential PET-MAD (206 atoms): 1,049 s on 16 vCPUs (AMD EPYC).", "rev-vdW-DF2 search for a saddle and its ends in our DFT code, with the learned potential PET-MAD choosing the steps (206 atoms): 2,832 s on 16 vCPUs (AMD EPYC).", "r²SCAN+rVV10 single point on a slab in our DFT code, with a search for lower electronic states (198 atoms): 1,107 s on 16 vCPUs (AMD EPYC).", "optB88-vdW single point on a slab in our DFT code, with a search for lower electronic states (198 atoms): 340 s on 16 vCPUs (AMD EPYC).", "RPBE single point on a slab in our DFT code, with a search for lower electronic states (198 atoms): 311 s on 16 vCPUs (AMD EPYC).", "rev-vdW-DF2 single point on a slab in our DFT code, with a search for lower electronic states (198 atoms): 130 s on 16 vCPUs (AMD EPYC).", "r²SCAN+rVV10 single point on a slab in our DFT code, with a search for lower electronic states (206 atoms): 403 s on 32 vCPUs (AMD EPYC).", "optB88-vdW single point on a slab in our DFT code, with a search for lower electronic states (206 atoms): 119 s on 32 vCPUs (AMD EPYC).", "RPBE single point on a slab in our DFT code, with a search for lower electronic states (206 atoms): 103 s on 32 vCPUs (AMD EPYC).", "rev-vdW-DF2 force constants of an adsorbate by finite differences in our DFT code, 2 runs (206 atoms): 1,396 to 1,510 s each on 16 vCPUs (AMD EPYC)."]}